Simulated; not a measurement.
{"formula": "SrIrSb2", "space_group": "Immm", "property": "Bader charges", "method": {"name": "r²SCAN+rVV10, with Bader's analysis of the density", "program": "our DFT code", "known_error": "In our tests on over 100 crystals, our DFT code's and VASP's mean charges of an element differed by 0.01 e in the median, and by about 0.3 e at most, in perchlorates, where our DFT code's match a calculation with all the electrons."}, "notes": ["Sites are numbered by element in the order of the structure's list, and are given only where an element's atoms differ by 0.05 e or more.", "A Bader charge is not an oxidation state: in a salt it's usually smaller, and in an alloy it also counts how the atoms share the space.", "Our own script averages the atoms' charges, and gives any maximum of the density on a bond between two like atoms of a non-metal or metalloid to those atoms.", "Electrons between the atoms, as in an electride, count as an atom's unless the density has a maximum there.", "The values leave out spin–orbit coupling."], "values": {"mean_charges_e": {"Sr": 1.38, "Ir": -1.17, "Sb": -0.1}, "charges_of_unlike_sites_e": {"Sr1": 1.44, "Sr2": 1.32, "Sb1": -0.18, "Sb2": -0.55, "Sb3": 0.16}, "mean_basin_volumes_Å3": {"Sr": 18.7, "Ir": 25.3, "Sb": 27.3}}, "structure": {"cell": {"a": 4.742, "b": 9.405, "c": 17.706}, "sites": [["Sr", "4g", 0, 0.2455, 0], ["Sr", "4i", 0, 0, 0.2037], ["Ir", "8l", 0, 0.2464, 0.3463], ["Sb", "4i", 0, 0, 0.4196], ["Sb", "4j", 0.5, 0, 0.0811], ["Sb", "8l", 0, 0.3382, 0.2018]], "relaxed_in": "r²SCAN+rVV10", "starting_structure": "a calculated one from the Alexandria database"}, "ground_state": {"method": "r²SCAN+rVV10", "program": "our DFT code", "energy_above_hull_meV_per_atom": 53, "magnetic_order": "none"}, "run_times": {"this_property": ["Our DFT code, r²SCAN+rVV10 single point with Bader charges (16 atoms, 288 k-points): 39 s on 16 vCPUs (Intel Xeon)."]}}